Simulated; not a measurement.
{"formula": "Cu2InGaSe4", "space_group": "I-42m", "property": "band gap", "method": {"name": "HSE06, without phonons or spin–orbit coupling, but for the values that name the coupling", "program": "dft", "known_error": "In our tests on 80 compounds of Cu or Ag, HSE06 missed the measured gap by 0.35 eV on average, and was usually too narrow."}, "notes": ["The change that spin–orbit coupling makes to the gap is from HSE06 made self-consistent with it."], "structure": {"cell": {"a": 5.708, "c": 11.356}, "sites": [["Cu", "4d", 0, 0.5, 0.25], ["In", "2a", 0, 0, 0], ["Ga", "2b", 0, 0, 0.5], ["Se", "8i", 0.2359, 0.2359, 0.3658]], "relaxed_in": "r²SCAN", "starting_structure": "a calculated one from the Alexandria database"}, "values": {"band_gap_eV": 0.83, "gap_type": "direct", "valence_top_at": "Γ", "conduction_bottom_at": "Γ", "least_direct_gap_eV": 0.83, "band_gap_with_spin_orbit_eV": 0.75, "least_direct_gap_with_spin_orbit_eV": 0.75}, "ground_state": {"method": "r²SCAN", "program": "dft", "energy_above_hull_meV_per_atom": 5, "band_gap_eV": 0.11, "magnetic_order": "none"}, "run_times": {"this_property": ["HSE06 single point with band energies, 2 runs (8 atoms, 75 k-points): 27 s (bands at 3 k-points) and 28 s (bands at 2 k-points) on 16 vCPUs (AMD EPYC).", "HSE06 single point (8 atoms, 75 k-points): 31 s on 16 vCPUs (AMD EPYC).", "r²SCAN+SOC single point with band energies (8 atoms, 75 k-points, with a search for the band edges over many further k-points): 30 s on 16 vCPUs (AMD EPYC).", "HSE06+SOC single point (8 atoms, 75 k-points): 1.8 min on 16 vCPUs (AMD EPYC).", "HSE06+SOC single point with band energies (8 atoms, 75 k-points, bands at 3 k-points): 2.5 min on 32 vCPUs (AMD EPYC).", "Together these used 2.3 vCPU-hours."]}}